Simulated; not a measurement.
{"formula": "Rb4CePa3S12", "space_group": "Im-3m", "property": "relaxed structure and formation energy", "method": {"name": "r²SCAN+rVV10", "program": "dft", "known_error": "On compounds of Pa to Cm in our tests, with or without rVV10, it missed over 50 measured formation enthalpies by 0.07 to 0.08 eV per atom and 147 volumes by 2.2% on average. Its competing phases and elements may have used any of our builds. Put on one zero, their energies agreed within 0.13 meV per atom in nine of ten, but about one magnetic run in fifty ended in another state."}, "notes": ["A learned potential took the relaxation's first steps, and DFT finished it. No distortion of lower symmetry was looked for, except any that an order of spins or orbitals brings, so the crystal may be unstable against one.", "The values with spin–orbit coupling rest on a further run, with no atom moved. All the others leave it out. With Pa to Cm we haven't tested the coupling's effect on the formation energy against measurement, and it can differ much between functionals and between programs.", "The hull is built from a list of measured and predicted phases of these elements, in the same method. Most of those were relaxed by a learned potential and then loosely by DFT, which in a few left the potential's cell as it was.", "In our tests the cohesive energies of Th to Cm missed by up to 1 eV per atom.", "The states at the Fermi level are averaged over about 0.1 eV.", "A label such as S1 counts that element's sites, in the structure's order.", "The formation energy is relative to bcc Rb, fcc Ce, tetragonal Pa and orthorhombic S₈.", "Our list of phases has no other structure of this formula, so none was compared.", "Few compounds of Pa have been made, so a missing competing phase is likelier than usual.", "r²SCAN leaves the 4f electron of trivalent Ce at the Fermi level, which can make an insulator a metal. A partly filled 4f shell has several states in r²SCAN, and a calculation can end in one that is up to 0.1 eV per atom above the lowest.", "Protactinium has no stable isotope, so this crystal is radioactive."], "values": {"formation_energy_eV_per_atom": -1.74, "energy_above_hull_meV_per_atom": 56, "cohesive_energy_eV_per_atom": 5.0, "band_gap_eV": 0.0, "states_at_fermi_level_per_eV_per_atom": 0.34, "unenhanced_sommerfeld_coefficient_mJ_per_K2_per_mol_of_atoms": 0.81, "density_g_per_cm3": 4.44, "volume_Å3_per_atom": 29.14, "magnetic_order": "none", "formation_energy_with_spin_orbit_eV_per_atom": -1.749, "band_gap_with_spin_orbit_eV": 0.0, "states_at_fermi_level_with_spin_orbit_per_eV_per_atom": 0.34, "dimensions_of_bonding": 3, "is_polar": false, "nearest_neighbours_Å": {"Pa–S": 2.58, "Ce–S": 2.68, "Rb–S": 3.72}, "neighbours": {"Rb": "12 S at 3.72 Å [RbS₁₂ cuboctahedron]", "Ce": "6 S at 2.68 Å [CeS₆ octahedron]", "Pa": "6 S (2 at 2.58 and 4 at 2.63 Å) [PaS₆ octahedron]", "S1": "2 Pa at 2.63 Å (180° apart) and 4 Rb at 3.72 Å", "S2": "1 Pa at 2.58 Å, 1 Ce at 2.68 Å and 4 Rb at 3.72 Å"}, "lowest_mixture_of_other_formulas": [{"formula": "RbPaS3", "space_group": "Pm-3m", "share_of_atoms": 0.7, "formation_energy_eV_per_atom": -1.804, "structure_is_from": "OQMD"}, {"formula": "RbCe2S6", "space_group": "Immm", "share_of_atoms": 0.18, "formation_energy_eV_per_atom": -1.725, "structure_is_by_analogy": true}, {"formula": "Rb3PaS4", "space_group": "P2/c", "share_of_atoms": 0.08, "formation_energy_eV_per_atom": -1.719, "structure_is_by_analogy": true}, {"formula": "RbCeS2", "space_group": "R-3m", "share_of_atoms": 0.04, "formation_energy_eV_per_atom": -2.128, "structure_is_from": "the Materials Project"}], "energy_above_that_mixture_meV_per_atom": 56}, "structure": {"cell": {"a": 10.524}, "sites": [["Rb", "8c", 0.25, 0.25, 0.25], ["Ce", "2a", 0, 0, 0], ["Pa", "6b", 0, 0.5, 0.5], ["S", "12d", 0.25, 0, 0.5], ["S", "12e", 0.2547, 0, 0]], "relaxed_in": "r²SCAN+rVV10", "before_relaxation": {"source": "a calculated one from the Alexandria database", "space_group": "Im-3m", "cell": {"a": 10.606}, "sites": [["Rb", "8c", 0.25, 0.25, 0.25], ["Ce", "2a", 0, 0, 0], ["Pa", "6b", 0, 0.5, 0.5], ["S", "12d", 0.25, 0, 0.5], ["S", "12e", 0.2552, 0, 0]]}}, "notes_on_the_results": {"notes": ["Through its 6 S, Ce shares corners with 6 Pa. Through its 6 S, Pa shares corners with 2 Ce and 4 Pa (Pa–S–Pa 180°). That count leaves out Rb.", "No lower state came from starting with parallel or opposed spins.", "Its Fermi level lies about 0.2 eV below a gap of about 0.9 eV, with 1 hole between them for every 20 atoms."]}, "run_times": {"relaxation_and_ground_state": ["The learned potential PET-MAD, first guess at the structure, which DFT may not use (20 atoms): 12 s on 4 vCPUs (AMD EPYC).", "r²SCAN+rVV10 single point, 2 runs (20 atoms): 17 s (4×4×4 k-mesh, light settings) and 83 s (3×3×3 k-mesh, spin-polarised) on 4 vCPUs (Intel Xeon).", "r²SCAN+rVV10 single point, 4 runs: from 16 s (20 atoms, 4×4×4 k-mesh, spin-polarised, light settings) to 33 s (40 atoms, 32 k-points, spin-polarised, light settings) on 16 vCPUs (Intel Xeon), summing to 1.7 min.", "r²SCAN+rVV10 relaxation (20 atoms, 4×4×4 k-mesh, 4 steps): 8 s on 16 vCPUs (Intel Xeon).", "r²SCAN+rVV10 single point (20 atoms, 4×4×4 k-mesh, spin-polarised, light settings): 18 s on 16 vCPUs (Intel Xeon).", "r²SCAN+rVV10 single point with band energies (20 atoms, 5×5×5 k-mesh, bands at 29 k-points): 19 s on 16 vCPUs (Intel Xeon).", "r²SCAN+rVV10 single point with density of states (20 atoms, 32 k-points, 256-point k-mesh for the density of states): 9 s on 16 vCPUs (Intel Xeon).", "r²SCAN+rVV10+SOC single point with density of states (20 atoms, 32 k-points, 256-point k-mesh for the density of states): 27 s on 16 vCPUs (Intel Xeon).", "Together these used 56 vCPU-minutes."]}}